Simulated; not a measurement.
{"formula": "C12H15ClN2O2S", "space_group": "P-1", "property": "refractive index and optical absorption", "method": {"name": "r²SCAN+rVV10 by independent particles, moved to HSE06's gap, without excitons, local fields, phonons or spin–orbit coupling", "program": "dft", "known_error": "In our tests on three crystals of molecules or rare-gas atoms the refractive index was 6 to 9% too high, partly because their relaxed cells are denser than the measured ones."}, "notes": ["Local fields, which are strong in a molecule or a molecular ion, would lower the index most along its bonds, and can halve the birefringence, though they hardly changed a carbonate's.", "The onsets rest on HSE06's gap, which is too narrow in such crystals, and leave out excitons, which lower a real edge and so take back much of that error, or reverse it. In our two tests, that gap lay 0.3 and 0.4 eV above the measured edge of absorption.", "Coordinates of k are in the reciprocal axes of the conventional cell.", "The remaining notes are on the crystal's structure and ground state.", "In a crystal of molecules, the gap in r²SCAN+rVV10 was typically 35 to 45% narrower than by G₀W₀ in our tests."], "values": {"refractive_index_at_long_wavelengths": 1.76, "electronic_permittivity": 3.09, "refractive_index_at_589_nm": 1.8, "refractive_index_at_589_nm_by_polarisation": {"at 25° from a": 1.69, "at 23° from b": 1.81, "at 35° from c": 1.88}, "birefringence_at_long_wavelengths": 0.173, "birefringence_at_589_nm": 0.194, "abbe_number": 29, "onset_of_direct_absorption_at_1_per_μm_eV": 4.84, "onset_above_band_gap_eV": 0.14, "onset_of_direct_absorption_at_10_per_μm_eV": 5.02, "direct_absorption_at_589_nm_per_μm": 0, "efficiency_of_an_ideal_solar_cell_0.5_μm_thick_by_direct_absorption_percent": 0.0}, "structure": {"cell": {"a": 7.117, "b": 8.579, "c": 11.458, "alpha": 70.01, "beta": 78.21, "gamma": 71.57}, "sites": [["C", "2i", 0.0453, 0.262, 0.2478], ["C", "2i", 0.1339, 0.2387, 0.4551], ["C", "2i", 0.138, 0.158, 0.3673], ["C", "2i", 0.212, 0.14, 0.5668], ["C", "2i", 0.2203, -0.0188, 0.3928], ["C", "2i", 0.2409, 0.7195, 0.0641], ["C", "2i", 0.2387, 0.896, 0.973], ["C", "2i", 0.2929, 0.9633, 0.5944], ["C", "2i", 0.2958, 0.8847, 0.506], ["C", "2i", 0.3771, 0.5668, 0.3413], ["C", "2i", 0.4185, 0.2906, 0.967], ["C", "2i", 0.4638, 0.5064, 0.2265], ["H", "2i", 0.066, 0.3758, 0.4355], ["H", "2i", 0.1238, 0.7258, 0.1418], ["H", "2i", 0.1414, 0.931, 0.9009], ["H", "2i", 0.1353, 0.291, 0.0284], ["H", "2i", 0.1618, 0.4482, 0.8796], ["H", "2i", 0.2009, 0.9941, 0.0207], ["H", "2i", 0.222, 0.6332, 0.0181], ["H", "2i", 0.2199, 0.9215, 0.3236], ["H", "2i", 0.2195, 0.6355, 0.337], ["H", "2i", 0.3519, 0.8893, 0.6828], ["H", "2i", 0.3546, 0.7464, 0.527], ["H", "2i", 0.3895, 0.4154, 0.2213], ["H", "2i", 0.3773, 0.5579, 0.7708], ["H", "2i", 0.3877, 0.4568, 0.4255], ["H", "2i", 0.4577, 0.6511, 0.3491], ["O", "2i", 0.0261, 0.5786, 0.7686], ["O", "2i", 0.0455, 0.1837, 0.1723], ["N", "2i", 0.228, 0.3457, 0.9537], ["N", "2i", 0.4363, 0.6506, 0.1116], ["S", "2i", 0.4944, 0.8762, 0.9003], ["Cl", "2i", 0.2041, 0.2424, 0.6765]], "relaxed_in": "r²SCAN+rVV10", "starting_structure": "a measured one from the Crystallography Open Database"}, "ground_state": {"method": "r²SCAN+rVV10", "program": "dft", "energy_above_hull_meV_per_atom": 194, "magnetic_order": "none"}, "notes_on_the_results": {"notes": ["Every transition is moved up by 0.85 eV, which makes the least direct gap 4.77 eV, as in HSE06. The band gap in HSE06 is 4.70 eV, and without phonons nothing is absorbed between the two.", "The transition across r²SCAN+rVV10's least direct gap, at a point near k = (0.49, 0.07, −0.22), is forbidden or nearly so: its Kane energy 2|p|²/m is under 0.01 eV. The first transition at that point whose mean Kane energy is 1 eV or more lies 0.34 eV higher.", "Some polarisation reaches 1 per μm at 4.81 eV, and at 5.08 eV all of them do, a spread of 0.27 eV. The first polarisation lies nearly perpendicular to the ac plane and the last at 17° from a, 84° apart.", "Up to 12 eV, the mean ε₂, smoothed by 0.1 eV, has peaks of 2.4 at 5.3 eV, 5.6 at 5.8 eV, 1.4 at 7.9 eV and 1.6 at 8.8 eV.", "The remaining notes are on the crystal's structure and ground state.", "Its volume ends 8% smaller than in the measured structure from which it began. The calculation leaves out thermal and zero-point expansion."]}, "run_times": {"this_property": ["HSE06 single point with band energies (66 atoms, 12 k-points, bands at 8 k-points): 38 s on 32 vCPUs (Intel Xeon).", "r²SCAN+rVV10 single point with independent-particle optics (66 atoms, 32 k-points, 252 bands, k·p interpolation between the k-points): 49 s on 16 vCPUs (Intel Xeon).", "r²SCAN+rVV10 single point with independent-particle optics (66 atoms, 32 k-points, 1 k-point for the optics, 98 empty bands): 34 s on 16 vCPUs (AMD EPYC).", "Together these used 42 vCPU-minutes."]}}